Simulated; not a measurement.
{"formula": "CuInTe2", "space_group": "I-42d", "property": "band gap under pressure", "method": {"name": "r²SCAN+rVV10, from cells of slightly less and more volume with the shape and atoms relaxed, at 0 K", "program": "dft", "known_error": "In our tests of r²SCAN on nine mostly stiff crystals without moments, the gap's dE/d ln V was on average 1.0 eV from the measured one and its dE/dP 7 meV per GPa, though a soft crystal's error per GPa can be many times that."}, "notes": ["The remaining notes are on the crystal's structure and ground state.", "The ground state's two gaps alone don't show whether spin–orbit coupling has inverted the bands.", "r²SCAN+rVV10 puts Cu's and Ag's filled d levels too high, so such a compound's gap is typically 0.6 to 1.1 eV too narrow, and can close.", "With spin–orbit coupling a gap in r²SCAN+rVV10 is usually too narrow, unless the bands are inverted, so it needn't be nearer the real one than the gap without."], "caution": "Some of these results are doubtful; see the notes after them.", "structure": {"cell": {"a": 6.199, "c": 12.415}, "sites": [["Cu", "4a", 0, 0, 0], ["In", "4b", 0, 0, 0.5], ["Te", "8d", 0.2156, 0.25, 0.125]], "relaxed_in": "r²SCAN+rVV10", "starting_structure": "a measured one from the Crystallography Open Database"}, "values": {"gap_slope_with_pressure_meV_per_GPa": 65.7, "gap_slope_with_log_volume_eV": -3.42, "least_direct_gap_slope_with_log_volume_eV": -3.42, "hydrostatic_bulk_modulus_GPa": 52.1}, "measured": ["The measured bulk modulus is 45 GPa, at room temperature (quoted by Elalfy et al., Materials, 2019).", "Crystals usually soften as they warm, so a modulus that is measured at room temperature tends to lie below the true one at 0 K.", "Measured: bulk modulus 36 GPa (chalcopyrite).", "Measured: bulk modulus 36 GPa."], "ground_state": {"method": "r²SCAN+rVV10", "program": "dft", "energy_above_hull_meV_per_atom": 0, "band_gap_eV": 0.46, "band_gap_with_spin_orbit_eV": 0.28, "magnetic_order": "none"}, "notes_on_the_results": {"notes": ["With 2% less and more volume (steps of 0.02 in ln V), and the shape and atoms relaxed, the pressure changes by +1.09 and −0.99 GPa, which is a bulk modulus of 52.1 GPa. Each 1% of volume changes a by 0.33% and c by 0.34%.", "The r²SCAN+rVV10 gap changes by +69 meV when squeezed and by −68 meV when stretched, so dE/d ln V is −3.42 eV and dE/dP is 65.7 meV per GPa.", "The gap stays direct, so the least direct gap has nearly the same slope.", "Spin–orbit coupling may invert the bands, and these values, which leave it out, could then be far off."]}, "run_times": {"this_property": ["r²SCAN+rVV10 relaxation in a fixed cell, 5 runs (8 atoms, 144 k-points): from 16 s to 35 s (both of those: 1 step) on 16 vCPUs, summing to 2.1 min.", "r²SCAN+rVV10 single point with band energies, 3 runs (8 atoms, 5×5×5 k-mesh, bands at 31 k-points): 20 to 21 s each on 4 vCPUs (AMD EPYC), summing to 62 s.", "Together these used 39 vCPU-minutes."]}}